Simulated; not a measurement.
{"formula": "Ag2Au9Ga", "space_group": "P4/mmm", "property": "Mössbauer parameters", "of": {"nucleus": "197Au"}, "method": {"name": "r²SCAN", "program": "dft", "known_error": "Those of linear gold(I) were 11 to 38% too small, and those of square-planar gold(III) up to 1.9 mm/s off, most of all where the measured one is near zero."}, "notes": ["Spin–orbit coupling is left out, which can move the gradients at and beside Au. In our tests it moved some heavy elements' by next to nothing, and Bi's in Bi₂Se₃ by over half."], "caution": "Some of these results are doubtful; see the notes after them.", "values": {"sites": {"Au1": {"isomer_shift_mm_per_s": null, "quadrupole_splitting_mm_per_s": -1.17, "Vzz_1e21_V_per_m2": -11.0, "asymmetry": 0, "Vzz_axis": "along c"}, "Au2": {"isomer_shift_mm_per_s": null, "quadrupole_splitting_mm_per_s": -0.48, "Vzz_1e21_V_per_m2": -4.51, "asymmetry": 0.24, "Vzz_axis": "at right angles to c"}, "Au3": {"isomer_shift_mm_per_s": null, "quadrupole_splitting_mm_per_s": -0.3, "Vzz_1e21_V_per_m2": -2.79, "asymmetry": 0, "Vzz_axis": "along c"}, "Au4": {"isomer_shift_mm_per_s": null, "quadrupole_splitting_mm_per_s": -0.75, "Vzz_1e21_V_per_m2": -7.07, "asymmetry": 0.18, "Vzz_axis": "at right angles to c"}}}, "structure": {"cell": {"a": 4.136, "c": 12.149}, "sites": [["Ag", "2g", 0, 0, 0.3326], ["Au", "1c", 0.5, 0.5, 0], ["Au", "2e", 0, 0.5, 0.5], ["Au", "2h", 0.5, 0.5, 0.3325], ["Au", "4i", 0, 0.5, 0.1633], ["Ga", "1a", 0, 0, 0]], "relaxed_in": "r²SCAN", "starting_structure": "a calculated one from the Alexandria database"}, "ground_state": {"method": "r²SCAN", "program": "dft", "energy_above_hull_meV_per_atom": 31, "magnetic_order": "none"}, "notes_on_the_results": {"notes": ["The parameters are for atoms at rest. Velocities are for the γ ray of 77.3 keV. The splitting has the sign of eQVzz, for the ground level's tabulated quadrupole moment Q of +547 mb (Stone, IAEA, INDC(NDS)-0833, 2021). A site's number counts its element's sites in the structure's order.", "At Au1 the isomer shift comes out as −0.01 mm/s.", "At Au2 the isomer shift comes out as −0.15 mm/s.", "At Au2, a coarser mesh of k-points changes the quadrupole splitting by 0.04 mm/s.", "At Au3 the isomer shift comes out as −0.32 mm/s.", "At Au3, a coarser mesh of k-points changes the quadrupole splitting by 0.03 mm/s.", "At Au4 the isomer shift comes out as −0.10 mm/s.", "At Au4, a coarser mesh of k-points changes the quadrupole splitting by 0.05 mm/s.", "By Löwdin's projections in the DFT code, Au1's d orbitals hold 9.71 electrons, and dxy + dx²−y² − (dxz + dyz)/2 − dz² is −0.03, with z along the axis of Vzz; Au2's d orbitals hold 9.78 electrons, and dxy + dx²−y² − (dxz + dyz)/2 − dz² is +0.01, with z along the axis of Vzz; Au4's d orbitals hold 9.74 electrons, and dxy + dx²−y² − (dxz + dyz)/2 − dz² is −0.01, with z along the axis of Vzz. These counts move charge from anions to cations, so they compare only between sites with like neighbours, and to about 0.03 electron. A positive imbalance makes Vzz more positive, but uneven p orbitals, which aren't counted, often outweigh it.", "The isomer shift is against a source in Pt, from the density at the nucleus by a straight line that is fitted to the measured shifts of 12 sites. It misses those by nearly a fifth of their range, so the shift isn't given as a value."]}, "run_times": {"this_property": ["r²SCAN single point with electric field gradients (12 atoms, 968 k-points): 1.8 min on 4 vCPUs (Intel Xeon).", "r²SCAN single point with electric field gradients on a coarser k-mesh as a check (12 atoms, 432 k-points): 23 s on 4 vCPUs (Intel Xeon).", "r²SCAN single point (12 atoms, 432 k-points): 36 s on 4 vCPUs (AMD EPYC).", "Together these used 11 vCPU-minutes."]}}